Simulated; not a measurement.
{"material": "NiGe on InP(001)", "family": "semiconductors under one contact", "design": {"semiconductor": "InP", "face": "(001)", "contact": "NiGe"}, "name": "NiGe on InP(001)", "semiconductor": "InP", "semiconductor_face": "(001)", "contact": "NiGe", "contact_structure": "MnP type", "contact_space_group": "Pnma", "spin": "none, so any magnetic order is left out", "terminating_element": null, "segregated_element": null, "method": "Periodic cells of alternating semiconductor and contact, each with two interfaces and its own orientation of the contact, which takes the strain. The learned potential PET-MAD chose each cell's endings and arrangement. Our DFT code then relaxed all but the semiconductor's middle in r²SCAN (PAW, 480 eV). A barrier joins r²SCAN's Fermi level to the bulk's HSE06 band edges through the electrostatic potential in that middle, with spin–orbit coupling in the valence edge. It and the interface energy are means of the cell's two interfaces. The interface energy is against the bulk semiconductor and the strained contact, whose strain energy is the learned potential's, at the chemical potentials given, which are in the middle of any range that is left free, and against the pure element for any added atoms. That with no reservoir has each cell at the potentials that favour it least, of those that the two crystals allow. A relaxation has settled once its forces are under 0.12 eV/Å and the next step promises under 0.03 eV, or once they are under 0.35 eV/Å and two steps have gained under 0.03 eV.", "check_against_measurements": {"summary": "The calculated electron barriers were compared with 84 published values, for cleanly laid metals and a few silicides on 16 semiconductors, and their difference between two semiconductors under one contact was 0.42 eV off (root mean square), or 0.38 eV without two partly finished cases. Diamond, SiC, GaN and ZnO were then set aside, as their barriers had been 0.6 to 1.2 eV off in separate checks of changing the contact, and on the other eleven it was 0.30 eV off, against 0.58 eV for predicting none, with barriers that were 0.16 eV too low on average, and nearly 0.4 eV on ZnS, ZnTe and CdTe. The difference between two contacts on one III–V crystal was worse than predicting none, and so was that between two nitrides or other such compounds on Si or Ge. On Ge, counting a later comparison, six of the seven contacts that were calculated under 0.35 eV measure 0.49 to 0.60. The ordered alloys, InAs, GaSb, AlSb, AlP, BP, BAs, BeTe, CdSe, the polar faces of CdS, compound contacts on any of these but Si and Ge, hole barriers, interface energies and the effect of changing the face are unchecked.", "properties": {"electron barrier": {"bar": "missed, with an error in a change of 0.42 eV, against a bar of 0.40 and 1.50 for predicting no change, once two partly finished cases are counted", "least_change_taken_as_resolved": "0.45 eV"}}, "failed": {"a barrier's change between two contacts on one III–V crystal": "an error in a change of 0.22 eV, against a bar of 0.40 and 0.17 for predicting no change", "a barrier's change between two nitrides or other such compounds on Si or Ge": "an error in a change of 0.36 eV, against a bar of 0.40 and 0.26 for predicting no change"}}, "notes": ["every interface is clean and at 0 K; the search lets the outer 3 to 4 Å of each crystal mix, which for a reactive metal can take up most or all of the contact, as that may be only 11 Å thick", "the search is short and can miss the lowest arrangement, and the barriers have no image lowering or band bending", "the k-mesh is shifted to leave out the zone's centre, so states at a band's very edge aren't sampled; a negative barrier means that the Fermi level lies in the band, and its size is rough", "VASP supplied the band edges' small steps from the k-mesh to the true extrema, and the spin–orbit shift"], "caution": "Some of these results are doubtful; see the notes after them.", "electron_barrier_eV": 0.3, "hole_barrier_eV": 1.04, "hse06_band_gap_eV": 1.34, "interface_energy_J_per_m2": 0.96, "interface_energy_with_no_reservoir_J_per_m2": 1.37, "values_are": "means over the cells", "cells_without_a_result": 0, "barrier_standard_error_eV": 0.07, "barrier_standard_error_is": "from the 0.14 eV by which such a contact's cells usually scatter", "chemical_potentials_against_the_elements_eV": {"In": -0.38, "P": -0.38, "Ni": -0.26, "Ge": -0.26}, "cells": [{"contact_face": "(100)", "contact_strains_percent": [5.2, -0.8], "area_angstrom2": 104.6, "formula": "Ge50In48Ni61P55", "electron_barrier_eV": 0.22, "hole_barrier_eV": 1.11, "interface_energy_J_per_m2": 0.94, "k_mesh": [4, 2, 1], "largest_force_eV_per_angstrom": 0.061, "relaxation_settled": true, "thickest_mixed_layer_angstrom": 0.0, "contact_atoms": 111, "contact_atoms_over_3.6_angstrom_from_the_semiconductors": 71, "structure_from_the_learned_potential": {"lattice_angstrom": [[4.174, 8.349, 0.0], [-8.349, 8.349, 0.0], [3.689, -0.782, 39.065]], "species": ["Ni", "Ni", "Ni", "Ni", "Ni", "Ni", "Ni", "Ni", "Ni", "Ni", "Ge", "Ge", "Ge", "Ge", "Ge", "Ge", "Ge", "Ge", "Ge", "Ge", "Ni", "Ni", "Ni", "Ni", "Ni", "Ni", "Ni", "Ni", "Ni", "Ni", "P", "P", "P", "P", "P", "P", "P", "In", "In", "In", "In", "In", "In", "P", "P", "P", "P", "P", "P", "In", "In", "In", "In", "In", "In", "P", "P", "P", "P", "P", "P", "In", "In", "In", "In", "In", "In", "P", "P", "P", "P", "P", "P", "In", "In", "In", "In", "In", "In", "P", "P", "P", "P", "P", "P", "In", "In", "In", "In", "In", "In", "P", "P", "P", "P", "P", "P", "In", "In", "In", "In", "In", "In", "P", "P", "P", "P", "P", "P", "In", "In", "In", "In", "In", "In", "P", "P", "P", "P", "P", "P", "In", "In", "In", "In", "In", "In", "P", "P", "P", "P", "P", "P", "Ni", "Ni", "Ni", "Ni", "Ni", "Ni", "Ni", "Ni", "Ni", "Ni", "Ni", "Ge", "Ge", "Ge", "Ge", "Ge", "Ge", "Ge", "Ge", "Ge", "Ge", "Ni", "Ni", "Ni", "Ni", "Ni", "Ni", "Ni", "Ni", "Ni", "Ni", "Ge", "Ge", "Ge", "Ge", "Ge", "Ge", "Ge", "Ge", "Ge", "Ge", "Ni", "Ni", "Ni", "Ni", "Ni", "Ni", "Ni", "Ni", "Ni", "Ni", "Ge", "Ge", "Ge", "Ge", "Ge", "Ge", "Ge", "Ge", "Ge", "Ge", "Ni", "Ni", "Ni", "Ni", "Ni", "Ni", "Ni", "Ni", "Ni", "Ni", "Ge", "Ge", "Ge", "Ge", "Ge", "Ge", "Ge", "Ge", "Ge", "Ge"], "cartesian_positions_angstrom": [[-2.973, 9.585, -15.833], [-2.076, 6.228, -15.811], [-3.84, 12.958, -15.777], [-1.24, 2.877, -15.764], [0.668, 5.343, -15.737], [-5.973, 6.904, -15.71], [-0.12, 8.677, -15.705], [3.806, 7.92, -15.678], [-6.83, 10.169, -15.693], [-0.973, 11.973, -15.681], [-4.693, 10.938, -14.823], [-2.914, 4.216, -14.768], [-3.711, 7.591, -14.741], [2.08, 9.288, -14.662], [2.867, 5.99, -14.572], [0.394, 3.296, -14.156], [-0.52, 6.795, -14.128], [-1.411, 10.199, -14.121], [-2.28, 13.334, -14.104], [-6.935, 8.316, -14.011], [-3.578, 9.525, -13.362], [-5.225, 6.778, -13.248], [-2.624, 6.05, -13.238], [1.087, 5.266, -13.215], [0.264, 8.85, -13.21], [-4.428, 12.712, -13.186], [3.398, 7.971, -13.094], [-0.357, 12.382, -13.103], [-6.222, 10.447, -13.079], [-1.796, 2.906, -13.011], [1.41, 7.251, -12.347], [-0.888, 4.893, -12.309], [-0.059, 1.556, -12.17], [-4.21, 14.531, -11.928], [0.176, 10.593, -11.906], [-4.249, 10.94, -11.862], [-4.196, 5.696, -11.688], [-2.035, 10.505, -10.489], [-6.366, 10.42, -10.405], [-2.172, 14.666, -10.409], [-2.023, 6.157, -10.32], [-1.965, 2.142, -10.302], [2.246, 6.2, -10.176], [-2.043, 8.356, -9.009], [-6.252, 8.366, -8.9], [-2.122, 12.545, -8.898], [1.993, 4.101, -8.826], [2.145, 8.378, -8.824], [-2.083, 4.153, -8.74], [0.04, -0.003, -7.35], [-0.023, 4.187, -7.281], [0.006, 8.38, -7.426], [-0.065, 12.527, -7.379], [-4.13, 8.341, -7.456], [-4.19, 12.482, -7.41], [0.01, 2.074, -5.874], [0.0, 6.313, -5.905], [-0.014, 10.437, -5.912], [-4.172, 6.278, -5.929], [-4.168, 10.404, -5.93], [-4.174, 14.577, -5.922], [-6.262, 6.262, -4.428], [-6.262, 10.436, -4.428], [2.087, 6.262, -4.428], [-2.087, 2.087, -4.428], [-2.087, 6.262, -4.428], [-2.087, 10.436, -4.428], [-6.262, 8.349, -2.952], [2.087, 4.174, -2.952], [2.087, 8.349, -2.952], [-2.087, 4.174, -2.952], [-2.087, 8.349, -2.952], [-2.087, 12.524, -2.952], [0.0, 12.524, -1.476], [-4.174, 8.349, -1.476], [-4.174, 12.524, -1.476], [0.0, 0.0, -1.476], [0.0, 4.174, -1.476], [0.0, 8.349, -1.476], [-4.174, 6.262, 0.0], [-4.174, 10.436, 0.0], [-4.174, 14.611, 0.0], [0.0, 2.087, 0.0], [0.0, 6.262, 0.0], [0.0, 10.436, 0.0], [-2.087, 2.087, 1.476], [-2.087, 6.262, 1.476], [-2.087, 10.436, 1.476], [-2.087, 14.611, 1.476], [-6.262, 10.436, 1.476], [2.087, 6.262, 1.476], [-2.087, 4.174, 2.952], [-2.087, 8.349, 2.952], [-2.087, 12.524, 2.952], [-6.262, 8.349, 2.952], [2.087, 4.174, 2.952], [2.087, 8.349, 2.952], [0.0, 0.0, 4.428], [0.0, 4.174, 4.428], [0.0, 8.349, 4.428], [-4.174, 4.174, 4.428], [-4.174, 8.349, 4.428], [-4.174, 12.524, 4.428], [0.033, 2.076, 5.908], [-0.032, 6.268, 5.908], [-0.05, 10.435, 5.914], [-4.118, 6.272, 5.912], [-4.211, 10.427, 5.914], [-4.135, 14.612, 5.921], [-2.013, 14.663, 7.37], [-6.259, 10.417, 7.444], [2.075, 6.232, 7.317], [-2.09, 2.093, 7.3], [-2.078, 6.307, 7.461], [-2.152, 10.393, 7.396], [2.07, 8.341, 8.742], [-2.063, 4.135, 8.816], [-2.122, 12.545, 8.798], [2.006, 4.196, 8.855], [-6.158, 8.331, 8.967], [-2.152, 8.386, 9.001], [-0.025, 12.254, 10.168], [-4.205, 16.694, 10.197], [-4.224, 12.848, 10.21], [0.058, 8.321, 10.307], [-0.055, 4.096, 10.432], [-4.18, 8.373, 10.681], [-3.941, 5.83, 11.831], [-0.334, 6.268, 11.874], [0.964, 10.371, 11.867], [0.431, 1.985, 11.9], [-5.025, 14.778, 11.933], [-4.0, 10.954, 11.934], [3.62, 8.439, 12.78], [0.063, 12.135, 12.86], [0.82, 8.415, 12.926], [-4.245, 13.018, 12.936], [-5.92, 10.52, 12.984], [-1.409, 2.659, 12.989], [-4.97, 7.303, 13.008], [-3.26, 9.235, 13.036], [1.551, 5.704, 13.036], [-2.255, 6.249, 13.097], [-2.401, 11.498, 13.457], [-0.883, 9.866, 13.716], [-1.824, 13.674, 13.692], [-6.777, 8.498, 13.909], [0.759, 3.566, 13.959], [-0.156, 6.77, 14.279], [-2.547, 4.247, 14.473], [2.381, 9.281, 14.583], [-4.35, 10.962, 14.639], [-5.086, 14.38, 14.656], [-3.419, 7.608, 14.694], [-0.657, 11.968, 15.404], [-3.348, 12.987, 15.525], [-5.658, 6.975, 15.513], [0.215, 8.782, 15.531], [-6.501, 10.361, 15.541], [-4.21, 16.372, 15.562], [-2.545, 9.681, 15.555], [-0.873, 2.97, 15.58], [1.082, 5.304, 15.612], [-1.838, 6.163, 15.687], [1.06, 10.731, 16.562], [-4.018, 5.581, 16.577], [-4.807, 8.981, 16.607], [-5.589, 12.341, 16.639], [1.896, 7.37, 16.632], [-1.462, 8.173, 17.097], [-2.254, 11.509, 17.102], [-3.115, 14.842, 17.109], [0.238, 1.506, 17.146], [-0.592, 4.798, 17.181], [0.732, 8.829, 18.125], [-0.097, 12.112, 18.128], [-5.097, 7.104, 18.121], [-5.918, 10.472, 18.135], [1.584, 5.476, 18.14], [-3.139, 9.513, 18.169], [-3.934, 12.845, 18.179], [3.574, 7.857, 18.187], [-1.473, 2.818, 18.183], [-2.314, 6.162, 18.171], [-0.964, 10.139, 19.191], [-1.768, 13.474, 19.185], [-6.766, 8.464, 19.188], [0.738, 3.459, 19.205], [-0.117, 6.817, 19.183], [-3.45, 7.627, 19.698], [-4.263, 10.982, 19.716], [-5.1, 14.329, 19.704], [2.4, 9.306, 19.715], [-2.63, 4.282, 19.711], [0.217, 8.689, 20.704], [-0.65, 12.009, 20.731], [-5.64, 6.986, 20.729], [-6.447, 10.332, 20.718], [1.058, 5.352, 20.7], [-2.604, 9.618, 20.77], [-3.423, 13.001, 20.769], [-4.244, 16.314, 20.778], [-0.932, 2.958, 20.776], [-1.772, 6.26, 20.748], [1.057, 10.701, 21.783], [-3.958, 5.665, 21.784], [-4.78, 8.959, 21.774], [-5.604, 12.332, 21.752], [1.92, 7.348, 21.762], [-1.455, 8.115, 22.262], [-2.349, 11.49, 22.287], [-3.088, 14.868, 22.34], [0.231, 1.498, 22.293], [-0.592, 4.833, 22.292]]}, "structure_relaxed_in_r2scan": {"lattice_angstrom": [[4.174, 8.349, 0.0], [-8.349, 8.349, 0.0], [3.688, -0.773, 39.093]], "species": ["Ni", "Ni", "Ni", "Ni", "Ni", "Ni", "Ni", "Ni", "Ni", "Ni", "Ge", "Ge", "Ge", "Ge", "Ge", "Ge", "Ge", "Ge", "Ge", "Ge", "Ni", "Ni", "Ni", "Ni", "Ni", "Ni", "Ni", "Ni", "Ni", "Ni", "P", "P", "P", "P", "P", "P", "P", "In", "In", "In", "In", "In", "In", "P", "P", "P", "P", "P", "P", "In", "In", "In", "In", "In", "In", "P", "P", "P", "P", "P", "P", "In", "In", "In", "In", "In", "In", "P", "P", "P", "P", "P", "P", "In", "In", "In", "In", "In", "In", "P", "P", "P", "P", "P", "P", "In", "In", "In", "In", "In", "In", "P", "P", "P", "P", "P", "P", "In", "In", "In", "In", "In", "In", "P", "P", "P", "P", "P", "P", "In", "In", "In", "In", "In", "In", "P", "P", "P", "P", "P", "P", "In", "In", "In", "In", "In", "In", "P", "P", "P", "P", "P", "P", "Ni", "Ni", "Ni", "Ni", "Ni", "Ni", "Ni", "Ni", "Ni", "Ni", "Ni", "Ge", "Ge", "Ge", "Ge", "Ge", "Ge", "Ge", "Ge", "Ge", "Ge", "Ni", "Ni", "Ni", "Ni", "Ni", "Ni", "Ni", "Ni", "Ni", "Ni", "Ge", "Ge", "Ge", "Ge", "Ge", "Ge", "Ge", "Ge", "Ge", "Ge", "Ni", "Ni", "Ni", "Ni", "Ni", "Ni", "Ni", "Ni", "Ni", "Ni", "Ge", "Ge", "Ge", "Ge", "Ge", "Ge", "Ge", "Ge", "Ge", "Ge", "Ni", "Ni", "Ni", "Ni", "Ni", "Ni", "Ni", "Ni", "Ni", "Ni", "Ge", "Ge", "Ge", "Ge", "Ge", "Ge", "Ge", "Ge", "Ge", "Ge"], "cartesian_positions_angstrom": [[-2.943, 9.581, -15.797], [-2.047, 6.235, -15.814], [-3.818, 12.934, -15.758], [-1.236, 2.863, -15.767], [0.658, 5.334, -15.751], [-5.991, 6.887, -15.693], [-0.144, 8.667, -15.709], [3.828, 7.898, -15.672], [-6.828, 10.164, -15.69], [-0.976, 11.992, -15.676], [-4.67, 10.928, -14.755], [-2.898, 4.226, -14.771], [-3.709, 7.564, -14.76], [2.087, 9.282, -14.698], [2.846, 5.977, -14.572], [0.394, 3.272, -14.144], [-0.505, 6.807, -14.111], [-1.389, 10.207, -14.083], [-2.274, 13.332, -14.063], [-6.96, 8.308, -14.0], [-3.554, 9.458, -13.334], [-5.226, 6.816, -13.222], [-2.62, 6.059, -13.227], [1.071, 5.247, -13.234], [0.337, 8.867, -13.216], [-4.405, 12.765, -13.167], [3.353, 7.988, -13.069], [-0.348, 12.385, -13.099], [-6.234, 10.381, -13.059], [-1.842, 2.895, -12.973], [1.356, 7.211, -12.307], [-0.898, 4.873, -12.322], [-0.064, 1.57, -12.178], [-4.258, 14.561, -11.889], [0.16, 10.6, -11.912], [-4.248, 10.94, -11.912], [-4.195, 5.693, -11.688], [-2.06, 10.488, -10.492], [-6.362, 10.439, -10.411], [-2.177, 14.72, -10.443], [-2.009, 6.164, -10.343], [-1.95, 2.148, -10.304], [2.232, 6.225, -10.134], [-2.042, 8.35, -9.008], [-6.245, 8.388, -8.89], [-2.122, 12.564, -8.943], [1.985, 4.103, -8.821], [2.142, 8.403, -8.806], [-2.087, 4.162, -8.75], [0.048, 0.005, -7.348], [-0.033, 4.183, -7.28], [-0.003, 8.383, -7.418], [-0.077, 12.529, -7.398], [-4.123, 8.343, -7.453], [-4.18, 12.483, -7.428], [0.007, 2.076, -5.862], [-0.0, 6.312, -5.896], [-0.015, 10.446, -5.907], [-4.174, 6.276, -5.926], [-4.166, 10.412, -5.925], [-4.173, 14.579, -5.922], [-6.262, 6.262, -4.428], [-6.262, 10.436, -4.428], [2.087, 6.262, -4.428], [-2.087, 2.087, -4.428], [-2.087, 6.262, -4.428], [-2.087, 10.436, -4.428], [-6.262, 8.349, -2.952], [2.087, 4.174, -2.952], [2.087, 8.349, -2.952], [-2.087, 4.174, -2.952], [-2.087, 8.349, -2.952], [-2.087, 12.524, -2.952], [0.0, 12.524, -1.476], [-4.174, 8.349, -1.476], [-4.174, 12.524, -1.476], [0.0, 0.0, -1.476], [0.0, 4.174, -1.476], [0.0, 8.349, -1.476], [-4.174, 6.262, 0.0], [-4.174, 10.436, 0.0], [-4.174, 14.611, 0.0], [0.0, 2.087, 0.0], [0.0, 6.262, 0.0], [0.0, 10.436, 0.0], [-2.087, 2.087, 1.476], [-2.087, 6.262, 1.476], [-2.087, 10.436, 1.476], [-2.087, 14.611, 1.476], [-6.262, 10.436, 1.476], [2.087, 6.262, 1.476], [-2.087, 4.174, 2.952], [-2.087, 8.349, 2.952], [-2.087, 12.524, 2.952], [-6.262, 8.349, 2.952], [2.087, 4.174, 2.952], [2.087, 8.349, 2.952], [0.0, 0.0, 4.428], [0.0, 4.174, 4.428], [0.0, 8.349, 4.428], [-4.174, 4.174, 4.428], [-4.174, 8.349, 4.428], [-4.174, 12.524, 4.428], [0.027, 2.079, 5.899], [-0.034, 6.269, 5.9], [-0.058, 10.436, 5.907], [-4.114, 6.274, 5.905], [-4.215, 10.428, 5.91], [-4.13, 14.612, 5.909], [-2.009, 14.657, 7.369], [-6.267, 10.416, 7.445], [2.08, 6.237, 7.307], [-2.096, 2.094, 7.297], [-2.076, 6.313, 7.468], [-2.155, 10.399, 7.404], [2.081, 8.341, 8.742], [-2.078, 4.136, 8.816], [-2.131, 12.549, 8.802], [1.99, 4.205, 8.844], [-6.164, 8.327, 8.964], [-2.139, 8.393, 9.014], [-0.035, 12.258, 10.175], [-4.202, 16.695, 10.211], [-4.246, 12.843, 10.203], [0.075, 8.3, 10.316], [-0.068, 4.074, 10.427], [-4.185, 8.373, 10.682], [-3.978, 5.843, 11.829], [-0.331, 6.248, 11.874], [0.971, 10.365, 11.844], [0.45, 1.994, 11.886], [-5.012, 14.765, 11.91], [-3.948, 10.939, 11.889], [3.646, 8.399, 12.785], [0.084, 12.137, 12.83], [0.814, 8.415, 12.912], [-4.293, 12.963, 12.917], [-5.88, 10.478, 12.965], [-1.411, 2.643, 12.97], [-4.946, 7.356, 13.011], [-3.238, 9.247, 13.035], [1.566, 5.675, 13.009], [-2.262, 6.253, 13.076], [-2.372, 11.518, 13.398], [-0.858, 9.896, 13.717], [-1.803, 13.691, 13.672], [-6.772, 8.511, 13.916], [0.782, 3.544, 13.906], [-0.137, 6.769, 14.252], [-2.56, 4.24, 14.477], [2.385, 9.282, 14.57], [-4.34, 10.964, 14.622], [-5.09, 14.357, 14.646], [-3.401, 7.611, 14.706], [-0.664, 11.982, 15.398], [-3.339, 12.981, 15.51], [-5.666, 6.974, 15.507], [0.205, 8.771, 15.53], [-6.524, 10.39, 15.555], [-4.205, 16.353, 15.551], [-2.532, 9.694, 15.542], [-0.86, 2.969, 15.554], [1.07, 5.278, 15.595], [-1.812, 6.154, 15.67], [1.047, 10.726, 16.54], [-4.026, 5.585, 16.551], [-4.817, 8.988, 16.58], [-5.599, 12.335, 16.641], [1.878, 7.362, 16.614], [-1.462, 8.176, 17.105], [-2.248, 11.51, 17.112], [-3.109, 14.848, 17.122], [0.226, 1.507, 17.157], [-0.601, 4.798, 17.192], [0.752, 8.83, 18.136], [-0.079, 12.105, 18.13], [-5.07, 7.112, 18.132], [-5.902, 10.452, 18.145], [1.592, 5.48, 18.149], [-3.156, 9.508, 18.162], [-3.943, 12.861, 18.167], [3.554, 7.861, 18.174], [-1.494, 2.818, 18.164], [-2.34, 6.174, 18.148], [-0.962, 10.14, 19.182], [-1.749, 13.474, 19.181], [-6.766, 8.458, 19.188], [0.74, 3.457, 19.194], [-0.112, 6.833, 19.18], [-3.436, 7.627, 19.731], [-4.251, 10.983, 19.733], [-5.099, 14.325, 19.727], [2.408, 9.308, 19.744], [-2.62, 4.285, 19.73], [0.183, 8.709, 20.745], [-0.676, 12.014, 20.776], [-5.662, 6.983, 20.766], [-6.461, 10.338, 20.746], [1.033, 5.352, 20.724], [-2.581, 9.628, 20.798], [-3.401, 12.996, 20.774], [-4.228, 16.298, 20.789], [-0.913, 2.958, 20.791], [-1.749, 6.266, 20.76], [1.062, 10.706, 21.794], [-3.96, 5.657, 21.797], [-4.778, 8.962, 21.785], [-5.605, 12.342, 21.757], [1.908, 7.357, 21.761], [-1.458, 8.113, 22.31], [-2.349, 11.495, 22.341], [-3.102, 14.863, 22.382], [0.214, 1.49, 22.329], [-0.601, 4.841, 22.329]]}}, {"contact_face": "(100)", "contact_strains_percent": [2.7, 1.7], "area_angstrom2": 104.6, "formula": "Ge60In48Ni70P55", "electron_barrier_eV": 0.32, "hole_barrier_eV": 1.01, "interface_energy_J_per_m2": 0.98, "k_mesh": [4, 2, 1], "largest_force_eV_per_angstrom": 0.065, "relaxation_settled": true, "thickest_mixed_layer_angstrom": 0.0, "contact_atoms": 130, "contact_atoms_over_3.6_angstrom_from_the_semiconductors": 90, "structure_from_the_learned_potential": {"lattice_angstrom": [[4.174, 4.174, 0.0], [-12.523, 12.523, 0.0], [4.501, -0.622, 41.591]], "species": ["Ni", "Ni", "Ni", "Ni", "Ni", "Ni", "Ni", "Ni", "Ni", "Ni", "Ge", "Ge", "Ge", "Ge", "Ge", "Ge", "Ge", "Ge", "Ge", "Ge", "Ni", "Ni", "Ni", "Ni", "Ni", "Ni", "Ni", "Ni", "Ni", "Ni", "P", "P", "P", "P", "P", "P", "In", "In", "In", "In", "In", "In", "P", "P", "P", "P", "P", "P", "In", "In", "In", "In", "In", "In", "P", "P", "P", "P", "P", "P", "In", "In", "In", "In", "In", "In", "P", "P", "P", "P", "P", "P", "In", "In", "In", "In", "In", "In", "P", "P", "P", "P", "P", "P", "In", "In", "In", "In", "In", "In", "P", "P", "P", "P", "P", "P", "In", "In", "In", "In", "In", "In", "P", "P", "P", "P", "P", "P", "In", "In", "In", "In", "In", "In", "P", "P", "P", "P", "P", "P", "In", "In", "In", "In", "In", "In", "P", "P", "P", "P", "P", "P", "P", "Ni", "Ni", "Ni", "Ni", "Ni", "Ni", "Ni", "Ni", "Ni", "Ni", "Ge", "Ge", "Ge", "Ge", "Ge", "Ge", "Ge", "Ge", "Ge", "Ge", "Ni", "Ni", "Ni", "Ni", "Ni", "Ni", "Ni", "Ni", "Ni", "Ni", "Ge", "Ge", "Ge", "Ge", "Ge", "Ge", "Ge", "Ge", "Ge", "Ge", "Ni", "Ni", "Ni", "Ni", "Ni", "Ni", "Ni", "Ni", "Ni", "Ni", "Ge", "Ge", "Ge", "Ge", "Ge", "Ge", "Ge", "Ge", "Ge", "Ge", "Ni", "Ni", "Ni", "Ni", "Ni", "Ni", "Ni", "Ni", "Ni", "Ni", "Ge", "Ge", "Ge", "Ge", "Ge", "Ge", "Ge", "Ge", "Ge", "Ge", "Ni", "Ni", "Ni", "Ni", "Ni", "Ni", "Ni", "Ni", "Ni", "Ni", "Ge", "Ge", "Ge", "Ge", "Ge", "Ge", "Ge", "Ge", "Ge", "Ge"], "cartesian_positions_angstrom": [[-5.041, 5.447, -15.718], [-2.429, 2.887, -15.705], [0.05, 0.547, -15.658], [-7.508, 7.948, -15.589], [-9.835, 10.54, -15.596], [-9.461, 13.458, -15.616], [-1.942, 5.813, -15.62], [-4.503, 8.409, -15.572], [0.458, 3.418, -15.575], [-7.042, 10.939, -15.51], [-7.811, 15.109, -14.767], [-0.432, 7.533, -14.682], [-5.539, 12.595, -14.53], [2.17, 4.925, -14.486], [-2.928, 10.069, -14.363], [-3.679, 6.578, -14.202], [1.33, 1.758, -14.075], [-6.187, 9.112, -14.021], [-1.446, 4.055, -13.96], [-8.707, 11.754, -13.86], [1.128, 6.6, -13.244], [-9.003, 13.986, -13.198], [-1.067, 9.207, -13.152], [-1.555, 6.276, -13.114], [4.087, 4.205, -13.082], [-3.836, 12.123, -13.039], [-4.076, 8.538, -13.006], [-6.3, 14.425, -12.968], [0.672, 3.858, -12.987], [-6.544, 11.191, -12.913], [-8.337, 9.924, -12.057], [-4.504, 10.381, -11.903], [0.102, 1.96, -11.866], [-4.343, 6.613, -11.854], [0.02, 5.568, -11.714], [-8.122, 15.128, -11.626], [-2.332, 10.439, -10.456], [-2.22, 6.232, -10.41], [-2.035, 2.126, -10.398], [-10.353, 14.578, -10.359], [-10.204, 10.423, -10.222], [-6.429, 10.454, -10.212], [-2.112, 8.348, -8.947], [-2.125, 4.181, -8.883], [-6.324, 8.305, -8.863], [2.124, 4.182, -8.894], [-10.325, 12.537, -8.809], [-6.272, 12.53, -8.774], [-4.166, 12.484, -7.324], [-8.326, 12.565, -7.275], [-0.044, 8.338, -7.415], [-4.184, 8.313, -7.436], [4.194, 4.199, -7.418], [0.014, 4.19, -7.436], [-8.346, 10.425, -5.89], [-8.338, 14.668, -5.881], [-4.181, 6.248, -5.925], [-4.178, 10.38, -5.906], [0.007, 2.106, -5.928], [-0.008, 6.26, -5.924], [-6.262, 6.262, -4.428], [-6.262, 10.436, -4.428], [2.087, 6.262, -4.428], [-2.087, 6.262, -4.428], [-6.262, 14.611, -4.428], [-10.436, 14.611, -4.428], [-6.262, 8.349, -2.952], [-6.262, 12.524, -2.952], [-2.087, 4.174, -2.952], [-2.087, 8.349, -2.952], [-10.436, 12.524, -2.952], [2.087, 4.174, -2.952], [0.0, 8.349, -1.476], [-4.174, 8.349, -1.476], [4.174, 4.174, -1.476], [0.0, 4.174, -1.476], [-4.174, 12.524, -1.476], [-8.349, 12.524, -1.476], [-4.174, 6.262, 0.0], [-4.174, 10.436, 0.0], [0.0, 2.087, 0.0], [0.0, 6.262, 0.0], [-8.349, 10.436, 0.0], [-8.349, 14.611, 0.0], [2.087, 6.262, 1.476], [-2.087, 6.262, 1.476], [-6.262, 14.611, 1.476], [-10.436, 14.611, 1.476], [-2.087, 10.436, 1.476], [-6.262, 10.436, 1.476], [-2.087, 4.174, 2.952], [-2.087, 8.349, 2.952], [-10.436, 12.524, 2.952], [2.087, 4.174, 2.952], [-6.262, 8.349, 2.952], [-6.262, 12.524, 2.952], [4.174, 4.174, 4.428], [0.0, 4.174, 4.428], [-4.174, 12.524, 4.428], [-8.349, 12.524, 4.428], [0.0, 8.349, 4.428], [-4.174, 8.349, 4.428], [0.044, 2.093, 5.894], [-0.001, 6.26, 5.882], [-8.352, 10.441, 5.932], [-8.323, 14.617, 5.929], [-4.228, 6.251, 5.882], [-4.191, 10.429, 5.937], [-6.245, 14.651, 7.448], [-10.409, 14.623, 7.406], [-2.103, 10.409, 7.422], [-6.281, 10.431, 7.442], [2.113, 6.273, 7.307], [-2.129, 6.235, 7.284], [-2.095, 4.18, 8.784], [2.092, 4.246, 8.819], [-2.085, 8.232, 8.818], [-6.233, 8.31, 8.899], [-6.266, 12.546, 8.919], [-10.448, 12.579, 8.937], [-0.019, 4.317, 10.227], [0.023, 8.087, 10.239], [-4.172, 12.398, 10.394], [-4.112, 8.237, 10.38], [-0.059, 0.27, 10.396], [-8.336, 12.76, 10.436], [-4.635, 6.005, 11.651], [-7.343, 10.389, 11.764], [-9.838, 10.549, 11.867], [-8.78, 14.889, 11.884], [-3.955, 10.289, 11.918], [0.052, 2.383, 11.908], [0.534, 6.214, 12.073], [-0.727, 4.417, 12.941], [-3.943, 4.169, 12.994], [-5.792, 9.592, 13.074], [1.869, 1.961, 13.06], [-8.459, 11.878, 13.085], [-1.679, 1.718, 13.072], [-6.214, 6.303, 13.129], [-8.63, 9.156, 13.137], [-11.249, 11.468, 13.2], [-3.498, 6.857, 13.239], [-1.271, 6.572, 13.896], [-6.154, 11.77, 13.921], [1.344, 4.06, 14.067], [-3.728, 9.025, 14.143], [-8.662, 14.042, 14.204], [0.361, 0.796, 14.444], [-6.96, 8.192, 14.559], [-2.119, 3.414, 14.571], [-9.585, 10.733, 14.767], [-4.604, 5.655, 14.812], [-0.463, 4.9, 15.555], [-7.866, 12.285, 15.598], [-5.44, 9.895, 15.617], [2.047, 2.349, 15.608], [-0.056, 7.676, 15.641], [-2.951, 7.294, 15.667], [2.484, 5.387, 15.631], [-4.94, 12.75, 15.67], [-2.555, 10.31, 15.713], [-7.528, 15.39, 15.734], [-2.576, 5.181, 16.702], [-5.096, 7.756, 16.701], [-7.54, 10.197, 16.68], [-10.069, 12.77, 16.694], [-0.08, 2.748, 16.615], [0.739, 6.039, 17.209], [-1.746, 8.539, 17.227], [-4.245, 11.066, 17.25], [-6.717, 13.566, 17.188], [3.242, 3.613, 17.179], [-0.845, 4.425, 18.199], [-3.363, 6.941, 18.211], [-5.836, 9.463, 18.226], [-8.339, 11.964, 18.171], [1.646, 1.99, 18.171], [-3.798, 3.995, 18.277], [-6.28, 6.5, 18.283], [-8.774, 9.033, 18.273], [-11.309, 11.521, 18.251], [-1.292, 1.55, 18.238], [-1.224, 6.568, 19.261], [-3.709, 9.076, 19.272], [-6.211, 11.599, 19.259], [-8.74, 14.097, 19.225], [1.282, 4.097, 19.249], [-2.065, 3.244, 19.808], [-4.556, 5.735, 19.813], [-7.047, 8.246, 19.807], [-9.559, 10.766, 19.773], [0.442, 0.747, 19.757], [-0.461, 4.85, 20.79], [-2.948, 7.344, 20.795], [-5.435, 9.866, 20.792], [-7.949, 12.372, 20.758], [2.051, 2.345, 20.75], [-0.023, 7.78, 20.867], [-2.509, 10.294, 20.865], [-5.0, 12.81, 20.851], [-7.52, 15.312, 20.814], [2.49, 5.289, 20.841], [-2.598, 5.22, 21.863], [-5.079, 7.732, 21.848], [-7.566, 10.243, 21.833], [-10.078, 12.736, 21.804], [-0.082, 2.714, 21.833], [0.754, 6.057, 22.382], [-1.758, 8.554, 22.393], [-4.227, 11.08, 22.388], [-6.739, 13.58, 22.35], [3.267, 3.547, 22.341], [-0.848, 4.456, 23.353], [-3.382, 6.957, 23.401], [-5.826, 9.481, 23.374], [-8.334, 11.972, 23.348], [1.662, 1.93, 23.322], [-3.82, 4.013, 23.456], [-6.26, 6.51, 23.452], [-8.78, 9.053, 23.431], [-11.297, 11.531, 23.391], [-1.291, 1.488, 23.42], [-1.263, 6.594, 24.439], [-3.693, 9.094, 24.449], [-6.203, 11.612, 24.419], [-8.72, 14.114, 24.368], [1.275, 4.038, 24.403], [-2.076, 3.206, 24.922], [-4.574, 5.74, 25.022], [-7.022, 8.253, 24.944], [-9.593, 10.797, 24.932], [0.475, 0.711, 24.925]]}, "structure_relaxed_in_r2scan": {"lattice_angstrom": [[4.174, 4.174, 0.0], [-12.523, 12.523, 0.0], [4.511, -0.612, 41.585]], "species": ["Ni", "Ni", "Ni", "Ni", "Ni", "Ni", "Ni", "Ni", "Ni", "Ni", "Ge", "Ge", "Ge", "Ge", "Ge", "Ge", "Ge", "Ge", "Ge", "Ge", "Ni", "Ni", "Ni", "Ni", "Ni", "Ni", "Ni", "Ni", "Ni", "Ni", "P", "P", "P", "P", "P", "P", "In", "In", "In", "In", "In", "In", "P", "P", "P", "P", "P", "P", "In", "In", "In", "In", "In", "In", "P", "P", "P", "P", "P", "P", "In", "In", "In", "In", "In", "In", "P", "P", "P", "P", "P", "P", "In", "In", "In", "In", "In", "In", "P", "P", "P", "P", "P", "P", "In", "In", "In", "In", "In", "In", "P", "P", "P", "P", "P", "P", "In", "In", "In", "In", "In", "In", "P", "P", "P", "P", "P", "P", "In", "In", "In", "In", "In", "In", "P", "P", "P", "P", "P", "P", "In", "In", "In", "In", "In", "In", "P", "P", "P", "P", "P", "P", "P", "Ni", "Ni", "Ni", "Ni", "Ni", "Ni", "Ni", "Ni", "Ni", "Ni", "Ge", "Ge", "Ge", "Ge", "Ge", "Ge", "Ge", "Ge", "Ge", "Ge", "Ni", "Ni", "Ni", "Ni", "Ni", "Ni", "Ni", "Ni", "Ni", "Ni", "Ge", "Ge", "Ge", "Ge", "Ge", "Ge", "Ge", "Ge", "Ge", "Ge", "Ni", "Ni", "Ni", "Ni", "Ni", "Ni", "Ni", "Ni", "Ni", "Ni", "Ge", "Ge", "Ge", "Ge", "Ge", "Ge", "Ge", "Ge", "Ge", "Ge", "Ni", "Ni", "Ni", "Ni", "Ni", "Ni", "Ni", "Ni", "Ni", "Ni", "Ge", "Ge", "Ge", "Ge", "Ge", "Ge", "Ge", "Ge", "Ge", "Ge", "Ni", "Ni", "Ni", "Ni", "Ni", "Ni", "Ni", "Ni", "Ni", "Ni", "Ge", "Ge", "Ge", "Ge", "Ge", "Ge", "Ge", "Ge", "Ge", "Ge"], "cartesian_positions_angstrom": [[-5.027, 5.449, -15.707], [-2.42, 2.89, -15.681], [0.057, 0.56, -15.653], [-7.5, 7.925, -15.562], [-9.853, 10.552, -15.592], [-9.48, 13.455, -15.595], [-1.976, 5.812, -15.628], [-4.518, 8.353, -15.578], [0.44, 3.406, -15.578], [-7.049, 10.92, -15.5], [-7.826, 15.13, -14.743], [-0.419, 7.522, -14.68], [-5.531, 12.582, -14.553], [2.138, 4.918, -14.517], [-2.923, 10.013, -14.373], [-3.69, 6.537, -14.147], [1.322, 1.764, -14.057], [-6.181, 9.083, -13.988], [-1.452, 4.088, -13.946], [-8.717, 11.768, -13.842], [1.16, 6.606, -13.217], [-9.015, 14.003, -13.175], [-1.094, 9.137, -13.097], [-1.539, 6.299, -13.107], [4.017, 4.248, -13.07], [-3.87, 12.167, -13.009], [-4.1, 8.526, -12.991], [-6.271, 14.398, -12.967], [0.65, 3.868, -12.979], [-6.523, 11.18, -12.911], [-8.323, 9.969, -12.054], [-4.453, 10.388, -11.905], [0.072, 1.976, -11.866], [-4.359, 6.571, -11.842], [0.014, 5.59, -11.692], [-8.076, 15.148, -11.655], [-2.33, 10.458, -10.428], [-2.227, 6.246, -10.42], [-2.053, 2.144, -10.385], [-10.333, 14.575, -10.41], [-10.186, 10.436, -10.226], [-6.393, 10.456, -10.228], [-2.11, 8.349, -8.944], [-2.123, 4.199, -8.874], [-6.318, 8.323, -8.851], [2.131, 4.174, -8.916], [-10.323, 12.55, -8.83], [-6.269, 12.538, -8.786], [-4.169, 12.495, -7.325], [-8.326, 12.572, -7.285], [-0.04, 8.337, -7.409], [-4.175, 8.315, -7.43], [4.198, 4.194, -7.432], [0.023, 4.186, -7.442], [-8.347, 10.435, -5.888], [-8.339, 14.672, -5.88], [-4.183, 6.249, -5.918], [-4.178, 10.388, -5.903], [0.006, 2.103, -5.931], [-0.005, 6.255, -5.921], [-6.262, 6.262, -4.428], [-6.262, 10.436, -4.428], [2.087, 6.262, -4.428], [-2.087, 6.262, -4.428], [-6.262, 14.611, -4.428], [-10.436, 14.611, -4.428], [-6.262, 8.349, -2.952], [-6.262, 12.524, -2.952], [-2.087, 4.174, -2.952], [-2.087, 8.349, -2.952], [-10.436, 12.524, -2.952], [2.087, 4.174, -2.952], [0.0, 8.349, -1.476], [-4.174, 8.349, -1.476], [4.174, 4.174, -1.476], [0.0, 4.174, -1.476], [-4.174, 12.524, -1.476], [-8.349, 12.524, -1.476], [-4.174, 6.262, 0.0], [-4.174, 10.436, 0.0], [0.0, 2.087, 0.0], [0.0, 6.262, 0.0], [-8.349, 10.436, 0.0], [-8.349, 14.611, 0.0], [2.087, 6.262, 1.476], [-2.087, 6.262, 1.476], [-6.262, 14.611, 1.476], [-10.436, 14.611, 1.476], [-2.087, 10.436, 1.476], [-6.262, 10.436, 1.476], [-2.087, 4.174, 2.952], [-2.087, 8.349, 2.952], [-10.436, 12.524, 2.952], [2.087, 4.174, 2.952], [-6.262, 8.349, 2.952], [-6.262, 12.524, 2.952], [4.174, 4.174, 4.428], [0.0, 4.174, 4.428], [-4.174, 12.524, 4.428], [-8.349, 12.524, 4.428], [0.0, 8.349, 4.428], [-4.174, 8.349, 4.428], [0.029, 2.094, 5.888], [-0.014, 6.262, 5.878], [-8.35, 10.44, 5.931], [-8.324, 14.619, 5.924], [-4.24, 6.253, 5.884], [-4.192, 10.428, 5.938], [-6.246, 14.639, 7.448], [-10.418, 14.621, 7.391], [-2.108, 10.414, 7.44], [-6.281, 10.427, 7.449], [2.097, 6.272, 7.307], [-2.14, 6.232, 7.288], [-2.107, 4.177, 8.792], [2.067, 4.239, 8.809], [-2.098, 8.228, 8.832], [-6.264, 8.312, 8.932], [-6.284, 12.538, 8.928], [-10.452, 12.587, 8.923], [-0.031, 4.283, 10.242], [0.008, 8.062, 10.244], [-4.204, 12.414, 10.445], [-4.126, 8.212, 10.397], [-0.076, 0.271, 10.356], [-8.369, 12.752, 10.457], [-4.628, 5.972, 11.67], [-7.279, 10.405, 11.81], [-9.858, 10.593, 11.837], [-8.734, 14.906, 11.882], [-3.913, 10.272, 11.918], [0.056, 2.337, 11.91], [0.501, 6.201, 12.062], [-0.71, 4.402, 12.931], [-3.921, 4.145, 12.99], [-5.738, 9.575, 13.079], [1.897, 2.012, 13.047], [-8.454, 11.861, 13.072], [-1.704, 1.719, 13.039], [-6.219, 6.336, 13.121], [-8.633, 9.156, 13.087], [-11.241, 11.428, 13.231], [-3.499, 6.86, 13.23], [-1.272, 6.576, 13.869], [-6.161, 11.749, 13.906], [1.346, 4.06, 14.055], [-3.718, 9.024, 14.155], [-8.658, 14.039, 14.208], [0.383, 0.8, 14.424], [-6.957, 8.213, 14.58], [-2.101, 3.401, 14.574], [-9.566, 10.726, 14.775], [-4.61, 5.664, 14.805], [-0.455, 4.915, 15.543], [-7.852, 12.284, 15.599], [-5.441, 9.903, 15.631], [2.058, 2.353, 15.608], [-0.058, 7.682, 15.636], [-2.935, 7.299, 15.655], [2.488, 5.384, 15.609], [-4.942, 12.731, 15.644], [-2.558, 10.305, 15.712], [-7.515, 15.392, 15.741], [-2.57, 5.188, 16.682], [-5.08, 7.76, 16.685], [-7.542, 10.191, 16.659], [-10.058, 12.773, 16.676], [-0.071, 2.754, 16.589], [0.748, 6.042, 17.219], [-1.746, 8.542, 17.245], [-4.241, 11.067, 17.265], [-6.719, 13.568, 17.201], [3.252, 3.614, 17.19], [-0.853, 4.417, 18.186], [-3.362, 6.928, 18.202], [-5.844, 9.455, 18.228], [-8.344, 11.956, 18.173], [1.635, 1.984, 18.161], [-3.789, 4.004, 18.252], [-6.271, 6.508, 18.26], [-8.77, 9.036, 18.258], [-11.298, 11.526, 18.232], [-1.277, 1.567, 18.207], [-1.221, 6.554, 19.248], [-3.715, 9.068, 19.262], [-6.213, 11.598, 19.254], [-8.749, 14.09, 19.208], [1.282, 4.099, 19.228], [-2.063, 3.242, 19.819], [-4.552, 5.734, 19.823], [-7.048, 8.241, 19.817], [-9.557, 10.762, 19.79], [0.435, 0.753, 19.765], [-0.441, 4.863, 20.806], [-2.931, 7.352, 20.801], [-5.428, 9.874, 20.808], [-7.939, 12.386, 20.771], [2.067, 2.359, 20.755], [-0.035, 7.769, 20.853], [-2.511, 10.278, 20.849], [-5.003, 12.802, 20.848], [-7.533, 15.303, 20.79], [2.477, 5.277, 20.835], [-2.591, 5.222, 21.846], [-5.072, 7.729, 21.836], [-7.563, 10.254, 21.82], [-10.073, 12.744, 21.786], [-0.074, 2.713, 21.805], [0.765, 6.068, 22.397], [-1.755, 8.558, 22.408], [-4.208, 11.083, 22.397], [-6.729, 13.596, 22.361], [3.271, 3.549, 22.356], [-0.85, 4.436, 23.362], [-3.4, 6.944, 23.426], [-5.825, 9.484, 23.396], [-8.337, 11.97, 23.367], [1.652, 1.918, 23.338], [-3.809, 4.024, 23.453], [-6.252, 6.517, 23.469], [-8.765, 9.057, 23.434], [-11.287, 11.554, 23.387], [-1.273, 1.5, 23.419], [-1.265, 6.577, 24.414], [-3.693, 9.084, 24.448], [-6.204, 11.628, 24.404], [-8.719, 14.12, 24.349], [1.275, 4.038, 24.382], [-2.071, 3.212, 24.939], [-4.57, 5.72, 25.05], [-7.028, 8.262, 24.967], [-9.589, 10.797, 24.948], [0.476, 0.717, 24.955]]}}, {"contact_face": "(011)", "contact_strains_percent": [3.8, -6.3], "area_angstrom2": 104.6, "formula": "Ge48In49Ni60P55", "electron_barrier_eV": 0.35, "hole_barrier_eV": 0.99, "interface_energy_J_per_m2": 0.91, "rough_electron_barriers_at_the_semiconductors_upper_and_lower_faces_from_the_field_in_its_middle_eV": [0.24, 0.46], "k_mesh": [4, 2, 1], "largest_force_eV_per_angstrom": 0.087, "relaxation_settled": true, "thickest_mixed_layer_angstrom": 0.0, "contact_atoms": 108, "contact_atoms_over_3.6_angstrom_from_the_semiconductors": 60, "structure_from_the_learned_potential": {"lattice_angstrom": [[8.349, 0.0, 0.0], [0.0, 12.523, 0.0], [0.654, 2.285, 38.621]], "species": ["Ni", "Ni", "Ni", "Ni", "Ni", "Ni", "Ge", "Ge", "Ge", "Ge", "Ge", "Ge", "Ge", "Ge", "Ge", "Ge", "Ge", "Ge", "Ni", "Ni", "Ni", "Ni", "Ni", "Ni", "Ni", "Ni", "Ni", "Ni", "Ni", "Ni", "P", "P", "P", "P", "P", "P", "P", "In", "In", "In", "In", "In", "In", "P", "P", "P", "P", "P", "P", "In", "In", "In", "In", "In", "In", "P", "P", "P", "P", "P", "P", "In", "In", "In", "In", "In", "In", "P", "P", "P", "P", "P", "P", "In", "In", "In", "In", "In", "In", "P", "P", "P", "P", "P", "P", "In", "In", "In", "In", "In", "In", "P", "P", "P", "P", "P", "P", "In", "In", "In", "In", "In", "In", "P", "P", "P", "P", "P", "P", "In", "In", "In", "In", "In", "In", "P", "P", "P", "P", "P", "P", "In", "In", "In", "In", "In", "In", "P", "In", "P", "P", "P", "P", "P", "Ni", "Ni", "Ni", "Ni", "Ni", "Ni", "Ni", "Ni", "Ni", "Ni", "Ni", "Ni", "Ge", "Ge", "Ge", "Ge", "Ge", "Ge", "Ge", "Ge", "Ge", "Ge", "Ge", "Ge", "Ni", "Ni", "Ni", "Ni", "Ni", "Ni", "Ni", "Ni", "Ni", "Ni", "Ni", "Ni", "Ge", "Ge", "Ge", "Ge", "Ge", "Ge", "Ge", "Ge", "Ge", "Ge", "Ge", "Ge", "Ni", "Ni", "Ni", "Ni", "Ni", "Ni", "Ni", "Ni", "Ni", "Ni", "Ni", "Ni", "Ge", "Ge", "Ge", "Ge", "Ge", "Ge", "Ge", "Ge", "Ge", "Ge", "Ge", "Ge", "Ni", "Ni", "Ni", "Ni", "Ni", "Ni"], "cartesian_positions_angstrom": [[3.808, 2.191, -16.218], [2.413, 10.456, -16.202], [8.052, 2.116, -16.192], [1.052, 6.312, -16.17], [5.315, 6.26, -16.152], [6.491, 10.501, -16.124], [0.314, 10.827, -15.363], [5.955, 2.442, -15.299], [3.216, 6.532, -15.317], [6.208, 8.295, -15.273], [0.681, 4.153, -15.149], [3.276, 0.097, -15.164], [3.323, 9.218, -14.357], [5.666, 11.861, -14.212], [0.356, 7.686, -14.214], [6.439, 5.306, -14.176], [3.372, 3.314, -14.111], [0.473, 1.148, -14.099], [5.55, 9.683, -13.453], [1.245, 9.727, -13.404], [6.62, 1.23, -13.311], [4.275, 5.634, -13.333], [7.784, 11.428, -13.276], [0.27, 5.629, -13.237], [3.51, 11.257, -13.223], [2.467, 7.3, -13.204], [5.521, 3.403, -13.184], [1.27, 3.299, -12.983], [6.523, 7.389, -12.994], [2.58, 1.103, -12.98], [2.32, 5.198, -12.437], [1.469, 11.744, -12.426], [7.595, 9.369, -12.396], [7.564, 3.038, -12.328], [4.465, 7.891, -12.334], [4.625, 1.54, -12.29], [4.321, 10.004, -11.523], [2.047, 2.154, -10.639], [6.851, 6.33, -10.568], [6.222, 2.117, -10.284], [1.464, 6.206, -10.253], [2.078, 10.491, -10.227], [6.495, 10.328, -10.198], [6.176, 4.294, -8.952], [2.005, 8.326, -8.871], [6.396, 12.51, -8.864], [2.176, 0.148, -8.88], [1.998, 4.085, -8.876], [6.297, 8.214, -8.801], [4.248, 12.548, -7.394], [4.115, 4.21, -7.429], [4.158, 8.327, -7.422], [0.112, 12.55, -7.362], [-0.096, 4.13, -7.41], [-0.021, 8.328, -7.296], [4.192, 2.116, -5.925], [4.156, 6.268, -5.909], [4.176, 10.436, -5.941], [-0.01, 2.088, -5.888], [0.003, 6.206, -5.894], [0.013, 10.452, -5.897], [6.262, 10.436, -4.428], [6.262, 2.087, -4.428], [6.262, 6.262, -4.428], [2.087, 10.436, -4.428], [2.087, 2.087, -4.428], [2.087, 6.262, -4.428], [6.262, 0.0, -2.952], [6.262, 4.174, -2.952], [6.262, 8.349, -2.952], [2.087, 0.0, -2.952], [2.087, 4.174, -2.952], [2.087, 8.349, -2.952], [0.0, 8.349, -1.476], [0.0, 12.524, -1.476], [0.0, 4.174, -1.476], [4.174, 8.349, -1.476], [4.174, 12.524, -1.476], [4.174, 4.174, -1.476], [0.0, 10.436, 0.0], [0.0, 2.087, 0.0], [0.0, 6.262, 0.0], [4.174, 10.436, 0.0], [4.174, 2.087, 0.0], [4.174, 6.262, 0.0], [2.087, 6.262, 1.476], [2.087, 10.436, 1.476], [2.087, 2.087, 1.476], [6.262, 6.262, 1.476], [6.262, 10.436, 1.476], [6.262, 2.087, 1.476], [2.087, 8.349, 2.952], [2.087, 0.0, 2.952], [2.087, 4.174, 2.952], [6.262, 8.349, 2.952], [6.262, 0.0, 2.952], [6.262, 4.174, 2.952], [4.174, 4.174, 4.428], [4.174, 8.349, 4.428], [4.174, 12.524, 4.428], [0.0, 4.174, 4.428], [0.0, 8.349, 4.428], [0.0, 0.0, 4.428], [4.076, 6.261, 5.918], [4.206, 10.435, 5.912], [4.243, 2.085, 5.958], [-0.06, 6.28, 5.906], [0.022, 10.414, 5.893], [0.037, 2.091, 5.895], [6.364, 2.073, 7.446], [6.179, 6.44, 7.334], [6.303, 10.485, 7.378], [2.114, 2.073, 7.375], [1.981, 6.16, 7.426], [2.107, 10.326, 7.355], [2.089, 12.437, 8.768], [6.249, 4.34, 8.745], [6.586, 12.499, 8.934], [2.093, 8.251, 8.898], [6.076, 8.468, 8.934], [1.773, 4.045, 8.964], [4.043, 4.426, 9.965], [4.286, 12.498, 9.985], [8.271, 8.406, 10.237], [3.988, 8.405, 10.676], [0.351, 12.429, 10.676], [7.271, 4.96, 10.983], [4.458, 2.184, 11.351], [1.242, 3.242, 11.63], [0.803, 9.979, 12.192], [3.795, 5.769, 12.191], [4.013, 11.546, 12.34], [6.915, 7.301, 12.36], [6.328, 1.666, 12.41], [0.052, 1.142, 12.911], [3.472, 3.55, 12.915], [2.927, 9.606, 12.938], [4.859, 7.772, 13.001], [0.624, 7.822, 13.024], [1.931, 11.9, 13.05], [7.453, 3.505, 13.085], [6.096, 12.004, 13.098], [1.84, 5.478, 13.21], [5.77, 5.437, 13.23], [7.221, 9.523, 13.293], [4.302, 1.156, 13.391], [2.139, 1.556, 14.067], [5.081, 9.936, 14.077], [2.68, 7.514, 14.098], [8.02, 5.702, 14.09], [8.144, 11.58, 14.14], [5.403, 3.284, 14.246], [2.669, 4.278, 15.097], [7.979, 2.476, 15.122], [2.353, 10.866, 15.122], [5.157, 6.77, 15.163], [8.208, 8.463, 15.21], [5.37, 0.139, 15.276], [3.236, 0.452, 16.009], [6.107, 8.822, 16.054], [0.586, 4.63, 16.057], [1.992, 8.752, 16.11], [4.796, 4.613, 16.116], [7.509, 0.365, 16.134], [7.206, 6.461, 16.26], [1.628, 2.319, 16.299], [4.37, 10.64, 16.286], [0.257, 10.6, 16.298], [3.054, 6.426, 16.225], [5.881, 2.275, 16.361], [6.516, 10.912, 17.263], [0.995, 6.752, 17.22], [3.759, 2.596, 17.213], [1.219, 0.144, 17.246], [4.035, 8.466, 17.223], [6.854, 4.318, 17.217], [6.589, 7.817, 18.183], [0.994, 3.641, 18.206], [3.758, 12.01, 18.188], [1.259, 9.546, 18.238], [4.023, 5.381, 18.218], [6.808, 1.153, 18.274], [0.6, 1.481, 19.166], [3.418, 9.836, 19.128], [6.195, 5.656, 19.105], [7.53, 9.87, 19.173], [1.946, 5.692, 19.157], [4.719, 1.538, 19.136], [0.263, 7.538, 19.363], [3.016, 3.38, 19.369], [5.776, 11.699, 19.419], [1.676, 11.676, 19.39], [4.498, 7.496, 19.356], [7.248, 3.323, 19.346], [7.933, 12.014, 20.335], [2.416, 7.813, 20.3], [5.167, 3.676, 20.274], [2.636, 1.222, 20.305], [5.452, 9.508, 20.308], [8.202, 5.379, 20.311], [8.03, 8.86, 21.288], [2.418, 4.706, 21.284], [5.147, 0.57, 21.286], [2.676, 10.584, 21.282], [5.493, 6.447, 21.282], [8.163, 2.274, 21.307], [1.976, 2.55, 22.213], [4.838, 10.897, 22.153], [7.658, 6.714, 22.268], [0.604, 10.931, 22.238], [3.381, 6.722, 22.233], [6.073, 2.598, 22.249]]}, "structure_relaxed_in_r2scan": {"lattice_angstrom": [[8.349, 0.0, 0.0], [0.0, 12.523, 0.0], [0.647, 2.257, 38.645]], "species": ["Ni", "Ni", "Ni", "Ni", "Ni", "Ni", "Ge", "Ge", "Ge", "Ge", "Ge", "Ge", "Ge", "Ge", "Ge", "Ge", "Ge", "Ge", "Ni", "Ni", "Ni", "Ni", "Ni", "Ni", "Ni", "Ni", "Ni", "Ni", "Ni", "Ni", "P", "P", "P", "P", "P", "P", "P", "In", "In", "In", "In", "In", "In", "P", "P", "P", "P", "P", "P", "In", "In", "In", "In", "In", "In", "P", "P", "P", "P", "P", "P", "In", "In", "In", "In", "In", "In", "P", "P", "P", "P", "P", "P", "In", "In", "In", "In", "In", "In", "P", "P", "P", "P", "P", "P", "In", "In", "In", "In", "In", "In", "P", "P", "P", "P", "P", "P", "In", "In", "In", "In", "In", "In", "P", "P", "P", "P", "P", "P", "In", "In", "In", "In", "In", "In", "P", "P", "P", "P", "P", "P", "In", "In", "In", "In", "In", "In", "P", "In", "P", "P", "P", "P", "P", "Ni", "Ni", "Ni", "Ni", "Ni", "Ni", "Ni", "Ni", "Ni", "Ni", "Ni", "Ni", "Ge", "Ge", "Ge", "Ge", "Ge", "Ge", "Ge", "Ge", "Ge", "Ge", "Ge", "Ge", "Ni", "Ni", "Ni", "Ni", "Ni", "Ni", "Ni", "Ni", "Ni", "Ni", "Ni", "Ni", "Ge", "Ge", "Ge", "Ge", "Ge", "Ge", "Ge", "Ge", "Ge", "Ge", "Ge", "Ge", "Ni", "Ni", "Ni", "Ni", "Ni", "Ni", "Ni", "Ni", "Ni", "Ni", "Ni", "Ni", "Ge", "Ge", "Ge", "Ge", "Ge", "Ge", "Ge", "Ge", "Ge", "Ge", "Ge", "Ge", "Ni", "Ni", "Ni", "Ni", "Ni", "Ni"], "cartesian_positions_angstrom": [[3.829, 2.221, -16.207], [2.378, 10.482, -16.212], [8.055, 2.133, -16.218], [1.066, 6.297, -16.226], [5.298, 6.259, -16.159], [6.454, 10.497, -16.136], [0.277, 10.86, -15.354], [5.987, 2.444, -15.255], [3.206, 6.554, -15.311], [6.221, 8.284, -15.298], [0.693, 4.182, -15.128], [3.277, 0.13, -15.179], [3.303, 9.221, -14.381], [5.635, 11.867, -14.214], [0.384, 7.663, -14.212], [6.473, 5.3, -14.171], [3.414, 3.31, -14.078], [0.432, 1.191, -14.078], [5.556, 9.674, -13.471], [1.224, 9.738, -13.411], [6.575, 1.179, -13.208], [4.331, 5.682, -13.302], [7.752, 11.418, -13.248], [0.272, 5.669, -13.12], [3.491, 11.249, -13.25], [2.479, 7.289, -13.159], [5.572, 3.417, -13.147], [1.29, 3.315, -12.991], [6.508, 7.384, -13.004], [2.561, 1.072, -12.954], [2.374, 5.173, -12.425], [1.439, 11.742, -12.41], [7.601, 9.35, -12.403], [7.602, 2.947, -12.301], [4.474, 7.922, -12.397], [4.586, 1.581, -12.268], [4.305, 10.033, -11.537], [2.051, 2.154, -10.632], [6.883, 6.332, -10.592], [6.214, 2.101, -10.275], [1.448, 6.208, -10.255], [2.081, 10.476, -10.208], [6.475, 10.343, -10.208], [6.176, 4.294, -8.97], [2.008, 8.309, -8.865], [6.387, 12.505, -8.851], [2.165, 0.141, -8.87], [2.011, 4.092, -8.88], [6.3, 8.216, -8.816], [4.243, 12.543, -7.383], [4.127, 4.209, -7.434], [4.165, 8.322, -7.431], [0.109, 12.547, -7.354], [-0.1, 4.127, -7.428], [-0.023, 8.32, -7.302], [4.19, 2.118, -5.917], [4.159, 6.264, -5.907], [4.174, 10.426, -5.933], [-0.01, 2.092, -5.884], [-0.0, 6.202, -5.892], [0.01, 10.445, -5.893], [6.262, 10.436, -4.428], [6.262, 2.087, -4.428], [6.262, 6.262, -4.428], [2.087, 10.436, -4.428], [2.087, 2.087, -4.428], [2.087, 6.262, -4.428], [6.262, 0.0, -2.952], [6.262, 4.174, -2.952], [6.262, 8.349, -2.952], [2.087, 0.0, -2.952], [2.087, 4.174, -2.952], [2.087, 8.349, -2.952], [0.0, 8.349, -1.476], [0.0, 12.524, -1.476], [0.0, 4.174, -1.476], [4.174, 8.349, -1.476], [4.174, 12.524, -1.476], [4.174, 4.174, -1.476], [0.0, 10.436, 0.0], [0.0, 2.087, 0.0], [0.0, 6.262, 0.0], [4.174, 10.436, 0.0], [4.174, 2.087, 0.0], [4.174, 6.262, 0.0], [2.087, 6.262, 1.476], [2.087, 10.436, 1.476], [2.087, 2.087, 1.476], [6.262, 6.262, 1.476], [6.262, 10.436, 1.476], [6.262, 2.087, 1.476], [2.087, 8.349, 2.952], [2.087, 0.0, 2.952], [2.087, 4.174, 2.952], [6.262, 8.349, 2.952], [6.262, 0.0, 2.952], [6.262, 4.174, 2.952], [4.174, 4.174, 4.428], [4.174, 8.349, 4.428], [4.174, 12.524, 4.428], [0.0, 4.174, 4.428], [0.0, 8.349, 4.428], [0.0, 0.0, 4.428], [4.082, 6.261, 5.911], [4.218, 10.435, 5.906], [4.243, 2.086, 5.952], [-0.055, 6.28, 5.897], [0.02, 10.414, 5.888], [0.039, 2.089, 5.889], [6.368, 2.057, 7.441], [6.186, 6.441, 7.335], [6.312, 10.471, 7.391], [2.116, 2.082, 7.382], [1.986, 6.149, 7.421], [2.112, 10.32, 7.337], [2.109, 12.428, 8.748], [6.258, 4.327, 8.738], [6.603, 12.492, 8.935], [2.108, 8.251, 8.881], [6.081, 8.453, 8.957], [1.75, 4.065, 8.96], [4.038, 4.409, 9.942], [4.3, 12.499, 9.977], [8.302, 8.422, 10.238], [3.975, 8.423, 10.691], [0.386, 12.508, 10.673], [7.246, 4.926, 10.997], [4.415, 2.174, 11.337], [1.225, 3.172, 11.629], [0.782, 10.002, 12.193], [3.803, 5.771, 12.155], [4.007, 11.521, 12.34], [6.923, 7.286, 12.398], [6.296, 1.652, 12.417], [0.019, 1.132, 12.911], [3.442, 3.541, 12.902], [2.908, 9.597, 12.926], [4.866, 7.791, 13.003], [0.643, 7.868, 12.993], [1.915, 11.886, 13.037], [7.423, 3.492, 13.073], [6.081, 12.009, 13.11], [1.84, 5.504, 13.17], [5.757, 5.442, 13.21], [7.175, 9.496, 13.26], [4.259, 1.146, 13.378], [2.104, 1.548, 14.094], [5.063, 9.937, 14.094], [2.684, 7.511, 14.1], [8.03, 5.668, 14.092], [8.128, 11.577, 14.151], [5.379, 3.279, 14.238], [2.64, 4.274, 15.074], [7.958, 2.519, 15.131], [2.324, 10.93, 15.153], [5.157, 6.776, 15.169], [8.219, 8.467, 15.195], [5.379, 0.118, 15.277], [3.264, 0.48, 16.042], [6.13, 8.824, 16.061], [0.592, 4.644, 16.095], [2.003, 8.782, 16.088], [4.775, 4.616, 16.093], [7.516, 0.402, 16.144], [7.215, 6.461, 16.272], [1.586, 2.299, 16.318], [4.353, 10.623, 16.296], [0.222, 10.599, 16.317], [3.038, 6.422, 16.223], [5.83, 2.27, 16.367], [6.493, 10.923, 17.29], [0.996, 6.774, 17.24], [3.72, 2.632, 17.221], [1.217, 0.116, 17.248], [4.038, 8.448, 17.209], [6.833, 4.309, 17.207], [6.605, 7.837, 18.197], [0.989, 3.652, 18.236], [3.753, 12.02, 18.212], [1.281, 9.53, 18.243], [4.044, 5.37, 18.218], [6.807, 1.138, 18.289], [0.588, 1.488, 19.164], [3.442, 9.856, 19.126], [6.212, 5.676, 19.104], [7.558, 9.866, 19.187], [1.975, 5.69, 19.168], [4.72, 1.54, 19.125], [0.278, 7.524, 19.396], [3.02, 3.379, 19.385], [5.762, 11.671, 19.468], [1.655, 11.669, 19.404], [4.501, 7.494, 19.343], [7.227, 3.331, 19.342], [7.926, 12.01, 20.365], [2.436, 7.803, 20.3], [5.163, 3.67, 20.297], [2.621, 1.225, 20.314], [5.471, 9.476, 20.323], [8.216, 5.368, 20.316], [8.015, 8.874, 21.32], [2.424, 4.705, 21.319], [5.111, 0.612, 21.297], [2.691, 10.566, 21.284], [5.508, 6.424, 21.289], [8.152, 2.264, 21.312], [1.952, 2.546, 22.26], [4.851, 10.93, 22.149], [7.676, 6.71, 22.301], [0.637, 10.927, 22.287], [3.4, 6.698, 22.279], [6.078, 2.606, 22.286]]}}, {"contact_face": "(001)", "contact_strains_percent": [1.8, -6.5], "area_angstrom2": 104.6, "formula": "Ge50In48Ni60P55", "electron_barrier_eV": 0.3, "hole_barrier_eV": 1.04, "interface_energy_J_per_m2": 1.01, "k_mesh": [4, 2, 1], "largest_force_eV_per_angstrom": 0.072, "relaxation_settled": true, "thickest_mixed_layer_angstrom": 0.5, "contact_atoms": 110, "contact_atoms_over_3.6_angstrom_from_the_semiconductors": 64, "structure_from_the_learned_potential": {"lattice_angstrom": [[8.349, 0.0, 0.0], [0.0, 12.523, 0.0], [-2.804, -0.953, 38.845]], "species": ["Ni", "Ni", "Ni", "Ni", "Ni", "Ni", "Ge", "Ge", "Ge", "Ge", "Ge", "Ge", "Ge", "Ge", "Ge", "Ge", "Ge", "Ge", "Ni", "Ni", "Ni", "Ni", "Ni", "Ni", "Ni", "Ni", "Ni", "Ni", "Ni", "Ni", "Ge", "P", "P", "P", "P", "P", "P", "P", "In", "In", "In", "In", "In", "In", "P", "P", "P", "P", "P", "P", "In", "In", "In", "In", "In", "In", "P", "P", "P", "P", "P", "P", "In", "In", "In", "In", "In", "In", "P", "P", "P", "P", "P", "P", "In", "In", "In", "In", "In", "In", "P", "P", "P", "P", "P", "P", "In", "In", "In", "In", "In", "In", "P", "P", "P", "P", "P", "P", "In", "In", "In", "In", "In", "In", "P", "P", "P", "P", "P", "P", "In", "In", "In", "In", "In", "In", "P", "P", "P", "P", "P", "P", "In", "In", "In", "In", "In", "In", "P", "Ge", "P", "P", "P", "P", "P", "Ni", "Ni", "Ni", "Ni", "Ni", "Ni", "Ni", "Ni", "Ni", "Ni", "Ni", "Ni", "Ge", "Ge", "Ge", "Ge", "Ge", "Ge", "Ge", "Ge", "Ge", "Ge", "Ge", "Ge", "Ni", "Ni", "Ni", "Ni", "Ni", "Ni", "Ni", "Ni", "Ni", "Ni", "Ni", "Ni", "Ge", "Ge", "Ge", "Ge", "Ge", "Ge", "Ge", "Ge", "Ge", "Ge", "Ge", "Ge", "Ni", "Ni", "Ni", "Ni", "Ni", "Ni", "Ni", "Ni", "Ni", "Ni", "Ni", "Ni", "Ge", "Ge", "Ge", "Ge", "Ge", "Ge", "Ge", "Ge", "Ge", "Ge", "Ge", "Ge", "Ni", "Ni", "Ni", "Ni", "Ni", "Ni"], "cartesian_positions_angstrom": [[0.893, 1.012, -16.42], [3.668, 5.21, -16.369], [6.455, 9.368, -16.308], [3.496, 11.597, -16.196], [6.342, 3.299, -16.135], [0.753, 7.481, -16.128], [7.078, 1.09, -15.497], [4.1, 2.991, -15.495], [4.256, 9.295, -15.398], [1.295, 11.301, -15.428], [6.906, 7.164, -15.368], [1.562, 5.339, -15.19], [1.445, 2.22, -14.521], [4.422, 6.408, -14.535], [4.28, 0.444, -14.367], [6.862, 10.613, -14.394], [7.345, 4.668, -14.236], [1.785, 8.698, -14.278], [4.559, 10.804, -13.713], [7.854, 8.528, -13.734], [2.079, 0.12, -13.704], [7.464, 2.41, -13.615], [5.199, 4.044, -13.709], [6.428, 0.138, -13.372], [1.687, 6.573, -13.1], [0.599, 10.73, -13.186], [3.891, 8.254, -13.174], [1.01, 4.02, -13.127], [3.378, 2.377, -13.152], [6.246, 6.506, -13.036], [3.191, 4.659, -12.675], [0.157, 0.437, -12.674], [5.468, 2.058, -12.595], [8.217, 7.161, -11.967], [4.118, 9.996, -11.806], [4.161, 6.636, -11.716], [0.181, 2.401, -11.61], [8.143, 9.42, -11.629], [2.553, 2.1, -10.636], [2.001, 10.409, -10.486], [6.117, 10.258, -10.291], [6.306, 6.303, -10.252], [1.969, 6.417, -10.24], [6.378, 2.076, -10.209], [2.113, 0.038, -9.041], [2.14, 4.169, -8.984], [6.282, 12.428, -8.898], [6.279, 4.201, -8.827], [2.025, 8.46, -8.755], [6.201, 8.29, -8.673], [4.143, 12.497, -7.45], [4.141, 4.201, -7.39], [4.093, 8.338, -7.292], [0.065, 12.524, -7.46], [0.087, 4.16, -7.418], [-0.035, 8.366, -7.288], [4.172, 2.072, -5.957], [4.164, 6.242, -5.87], [4.17, 10.46, -5.896], [0.011, 2.07, -5.946], [0.011, 6.232, -5.9], [0.006, 10.483, -5.896], [6.262, 10.436, -4.428], [6.262, 2.087, -4.428], [6.262, 6.262, -4.428], [2.087, 10.436, -4.428], [2.087, 2.087, -4.428], [2.087, 6.262, -4.428], [6.262, 0.0, -2.952], [6.262, 4.174, -2.952], [6.262, 8.349, -2.952], [2.087, 0.0, -2.952], [2.087, 4.174, -2.952], [2.087, 8.349, -2.952], [0.0, 8.349, -1.476], [0.0, 12.524, -1.476], [0.0, 4.174, -1.476], [4.174, 8.349, -1.476], [4.174, 12.524, -1.476], [4.174, 4.174, -1.476], [0.0, 10.436, 0.0], [0.0, 2.087, 0.0], [0.0, 6.262, 0.0], [4.174, 10.436, 0.0], [4.174, 2.087, 0.0], [4.174, 6.262, 0.0], [2.087, 6.262, 1.476], [2.087, 10.436, 1.476], [2.087, 2.087, 1.476], [6.262, 6.262, 1.476], [6.262, 10.436, 1.476], [6.262, 2.087, 1.476], [2.087, 8.349, 2.952], [2.087, 0.0, 2.952], [2.087, 4.174, 2.952], [6.262, 8.349, 2.952], [6.262, 0.0, 2.952], [6.262, 4.174, 2.952], [4.174, 4.174, 4.428], [4.174, 8.349, 4.428], [4.174, 12.524, 4.428], [0.0, 4.174, 4.428], [0.0, 8.349, 4.428], [0.0, 0.0, 4.428], [4.168, 6.262, 5.966], [4.224, 10.434, 5.911], [4.128, 2.087, 5.906], [-0.008, 6.268, 5.891], [0.04, 10.453, 5.907], [-0.041, 2.063, 5.892], [6.215, 1.988, 7.358], [6.298, 6.314, 7.422], [6.317, 10.34, 7.391], [2.029, 2.112, 7.364], [2.031, 6.228, 7.418], [2.136, 10.556, 7.363], [6.254, 4.111, 8.77], [2.167, 8.436, 8.771], [1.762, 4.122, 8.898], [6.162, 12.427, 8.88], [6.613, 8.35, 8.986], [2.201, 0.09, 8.924], [4.047, 4.098, 9.963], [4.339, 8.53, 10.067], [8.331, 0.023, 10.204], [7.999, 3.968, 10.662], [4.242, 12.537, 10.68], [0.628, 8.786, 10.765], [3.759, 6.25, 11.371], [6.981, 7.273, 12.202], [4.385, 9.888, 12.244], [7.379, 1.528, 12.215], [1.194, 11.357, 12.286], [4.178, 3.081, 12.303], [1.893, 5.729, 12.406], [8.135, 5.236, 12.89], [4.803, 7.552, 12.896], [5.23, 1.141, 12.9], [7.514, 11.87, 13.017], [2.316, 9.529, 13.051], [2.098, 3.528, 13.052], [3.25, 11.841, 13.016], [6.245, 3.418, 13.091], [0.75, 7.565, 13.087], [0.942, 1.02, 13.313], [6.284, 9.516, 13.354], [3.881, 5.195, 13.404], [0.073, 3.156, 14.126], [5.477, 11.642, 14.124], [0.148, 9.77, 14.081], [3.081, 1.472, 14.076], [6.044, 5.538, 14.137], [2.852, 7.499, 14.233], [5.461, 8.265, 15.181], [5.73, 2.248, 15.094], [2.93, 10.666, 15.122], [0.145, 6.461, 15.108], [8.273, -0.032, 15.224], [2.778, 4.18, 15.274], [4.961, 4.406, 15.977], [2.091, 0.264, 15.98], [7.619, 8.615, 16.013], [5.069, 10.485, 16.108], [2.25, 6.361, 16.202], [7.853, 2.162, 16.156], [6.508, 6.336, 16.365], [6.216, 0.243, 16.322], [3.42, 8.607, 16.348], [0.693, 4.404, 16.291], [3.738, 2.156, 16.323], [0.914, 10.498, 16.303], [6.934, 4.126, 17.296], [7.071, 10.616, 17.262], [4.305, 6.407, 17.269], [1.543, 2.266, 17.254], [4.099, -0.059, 17.263], [1.294, 8.317, 17.284], [7.194, 7.651, 18.21], [7.136, 1.306, 18.274], [4.376, 9.654, 18.264], [1.547, 5.436, 18.29], [4.42, 3.491, 18.187], [1.597, 11.796, 18.168], [7.697, 5.454, 19.107], [7.825, 11.676, 19.198], [5.08, 7.477, 19.211], [2.303, 3.304, 19.213], [4.93, 1.264, 19.073], [2.168, 9.599, 19.07], [6.381, 3.319, 19.535], [6.416, 9.599, 19.416], [3.612, 5.449, 19.425], [0.863, 1.249, 19.378], [3.562, 11.668, 19.51], [0.811, 7.479, 19.541], [5.763, 5.536, 20.464], [5.756, 11.771, 20.296], [3.026, 7.659, 20.307], [0.232, 3.443, 20.31], [2.997, 1.367, 20.437], [0.215, 9.716, 20.414], [8.262, 6.228, 21.361], [8.444, 0.142, 21.312], [5.645, 8.474, 21.349], [2.934, 4.253, 21.349], [5.473, 2.066, 21.327], [2.686, 10.389, 21.328], [7.823, 8.439, 22.223], [7.596, 2.373, 22.214], [4.831, 10.65, 22.212], [2.142, 6.431, 22.095], [5.126, 4.269, 22.316], [2.245, 0.089, 22.234]]}, "structure_relaxed_in_r2scan": {"lattice_angstrom": [[8.349, 0.0, 0.0], [0.0, 12.523, 0.0], [-2.754, -0.972, 38.864]], "species": ["Ni", "Ni", "Ni", "Ni", "Ni", "Ni", "Ge", "Ge", "Ge", "Ge", "Ge", "Ge", "Ge", "Ge", "Ge", "Ge", "Ge", "Ge", "Ni", "Ni", "Ni", "Ni", "Ni", "Ni", "Ni", "Ni", "Ni", "Ni", "Ni", "Ni", "Ge", "P", "P", "P", "P", "P", "P", "P", "In", "In", "In", "In", "In", "In", "P", "P", "P", "P", "P", "P", "In", "In", "In", "In", "In", "In", "P", "P", "P", "P", "P", "P", "In", "In", "In", "In", "In", "In", "P", "P", "P", "P", "P", "P", "In", "In", "In", "In", "In", "In", "P", "P", "P", "P", "P", "P", "In", "In", "In", "In", "In", "In", "P", "P", "P", "P", "P", "P", "In", "In", "In", "In", "In", "In", "P", "P", "P", "P", "P", "P", "In", "In", "In", "In", "In", "In", "P", "P", "P", "P", "P", "P", "In", "In", "In", "In", "In", "In", "P", "Ge", "P", "P", "P", "P", "P", "Ni", "Ni", "Ni", "Ni", "Ni", "Ni", "Ni", "Ni", "Ni", "Ni", "Ni", "Ni", "Ge", "Ge", "Ge", "Ge", "Ge", "Ge", "Ge", "Ge", "Ge", "Ge", "Ge", "Ge", "Ni", "Ni", "Ni", "Ni", "Ni", "Ni", "Ni", "Ni", "Ni", "Ni", "Ni", "Ni", "Ge", "Ge", "Ge", "Ge", "Ge", "Ge", "Ge", "Ge", "Ge", "Ge", "Ge", "Ge", "Ni", "Ni", "Ni", "Ni", "Ni", "Ni", "Ni", "Ni", "Ni", "Ni", "Ni", "Ni", "Ge", "Ge", "Ge", "Ge", "Ge", "Ge", "Ge", "Ge", "Ge", "Ge", "Ge", "Ge", "Ni", "Ni", "Ni", "Ni", "Ni", "Ni"], "cartesian_positions_angstrom": [[0.939, 0.995, -16.45], [3.696, 5.215, -16.364], [6.554, 9.315, -16.316], [3.496, 11.586, -16.201], [6.347, 3.275, -16.08], [0.742, 7.499, -16.146], [7.126, 1.066, -15.468], [4.071, 2.984, -15.497], [4.344, 9.306, -15.414], [1.311, 11.309, -15.424], [6.909, 7.125, -15.384], [1.596, 5.391, -15.188], [1.414, 2.237, -14.544], [4.412, 6.399, -14.527], [4.263, 0.43, -14.324], [6.869, 10.647, -14.428], [7.329, 4.684, -14.222], [1.807, 8.703, -14.255], [4.567, 10.788, -13.701], [7.849, 8.547, -13.757], [2.05, 0.136, -13.676], [7.435, 2.442, -13.592], [5.192, 4.009, -13.704], [6.434, 0.122, -13.359], [1.745, 6.57, -13.047], [0.606, 10.733, -13.164], [3.923, 8.264, -13.148], [1.004, 4.062, -13.16], [3.354, 2.365, -13.174], [6.238, 6.494, -13.028], [3.217, 4.632, -12.631], [0.135, 0.458, -12.634], [5.439, 2.007, -12.565], [8.219, 7.156, -11.994], [4.123, 9.997, -11.79], [4.169, 6.643, -11.714], [0.162, 2.45, -11.603], [8.115, 9.401, -11.658], [2.549, 2.114, -10.691], [1.986, 10.443, -10.516], [6.115, 10.247, -10.276], [6.344, 6.277, -10.274], [1.955, 6.41, -10.246], [6.391, 2.048, -10.209], [2.122, 0.056, -9.053], [2.122, 4.166, -8.99], [6.285, 12.408, -8.886], [6.259, 4.185, -8.836], [2.009, 8.474, -8.788], [6.207, 8.266, -8.687], [4.146, 12.491, -7.452], [4.127, 4.207, -7.396], [4.085, 8.328, -7.317], [0.073, 12.531, -7.468], [0.069, 4.149, -7.426], [-0.032, 8.354, -7.285], [4.169, 2.074, -5.95], [4.159, 6.243, -5.87], [4.165, 10.45, -5.899], [0.008, 2.07, -5.932], [0.01, 6.219, -5.896], [0.006, 10.486, -5.897], [6.262, 10.436, -4.428], [6.262, 2.087, -4.428], [6.262, 6.262, -4.428], [2.087, 10.436, -4.428], [2.087, 2.087, -4.428], [2.087, 6.262, -4.428], [6.262, 0.0, -2.952], [6.262, 4.174, -2.952], [6.262, 8.349, -2.952], [2.087, 0.0, -2.952], [2.087, 4.174, -2.952], [2.087, 8.349, -2.952], [0.0, 8.349, -1.476], [0.0, 12.524, -1.476], [0.0, 4.174, -1.476], [4.174, 8.349, -1.476], [4.174, 12.524, -1.476], [4.174, 4.174, -1.476], [0.0, 10.436, 0.0], [0.0, 2.087, 0.0], [0.0, 6.262, 0.0], [4.174, 10.436, 0.0], [4.174, 2.087, 0.0], [4.174, 6.262, 0.0], [2.087, 6.262, 1.476], [2.087, 10.436, 1.476], [2.087, 2.087, 1.476], [6.262, 6.262, 1.476], [6.262, 10.436, 1.476], [6.262, 2.087, 1.476], [2.087, 8.349, 2.952], [2.087, 0.0, 2.952], [2.087, 4.174, 2.952], [6.262, 8.349, 2.952], [6.262, 0.0, 2.952], [6.262, 4.174, 2.952], [4.174, 4.174, 4.428], [4.174, 8.349, 4.428], [4.174, 12.524, 4.428], [0.0, 4.174, 4.428], [0.0, 8.349, 4.428], [0.0, 0.0, 4.428], [4.157, 6.269, 5.96], [4.203, 10.44, 5.901], [4.095, 2.09, 5.901], [-0.016, 6.27, 5.891], [0.02, 10.456, 5.901], [-0.06, 2.067, 5.879], [6.198, 2.006, 7.338], [6.287, 6.331, 7.422], [6.29, 10.38, 7.388], [1.991, 2.129, 7.378], [2.021, 6.244, 7.424], [2.114, 10.563, 7.366], [6.189, 4.125, 8.752], [2.142, 8.451, 8.789], [1.679, 4.153, 8.906], [6.132, 12.462, 8.876], [6.597, 8.387, 8.975], [2.179, 0.101, 8.934], [3.975, 4.103, 9.95], [4.326, 8.514, 10.08], [8.304, 0.054, 10.208], [7.876, 4.151, 10.688], [4.214, 12.625, 10.69], [0.494, 8.725, 10.737], [3.763, 6.232, 11.37], [6.98, 6.945, 12.014], [4.389, 9.81, 12.28], [7.386, 1.516, 12.221], [1.194, 11.329, 12.294], [4.177, 3.022, 12.277], [1.929, 5.706, 12.474], [8.222, 5.133, 13.008], [4.863, 7.488, 12.895], [5.248, 1.099, 12.925], [7.511, 11.899, 13.033], [2.331, 9.526, 13.088], [2.126, 3.486, 13.116], [3.268, 11.807, 12.971], [6.261, 3.391, 13.026], [0.693, 7.563, 13.023], [1.027, 0.955, 13.216], [6.311, 9.483, 13.346], [3.953, 5.143, 13.38], [0.07, 3.012, 14.126], [5.459, 11.563, 14.091], [0.158, 9.752, 14.079], [3.116, 1.416, 14.11], [6.1, 5.506, 14.18], [2.828, 7.441, 14.173], [5.519, 8.204, 15.174], [5.824, 2.358, 15.109], [2.986, 10.697, 15.124], [0.218, 6.556, 15.123], [8.327, -0.035, 15.211], [2.819, 4.115, 15.295], [4.962, 4.436, 16.035], [2.111, 0.258, 16.042], [7.637, 8.637, 16.044], [5.12, 10.436, 16.142], [2.336, 6.313, 16.232], [7.928, 2.101, 16.256], [6.606, 6.294, 16.402], [6.182, 0.262, 16.136], [3.423, 8.599, 16.213], [0.666, 4.444, 16.14], [3.84, 2.097, 16.348], [0.971, 10.483, 16.318], [6.992, 4.085, 17.311], [7.135, 10.704, 17.234], [4.383, 6.467, 17.278], [1.646, 2.346, 17.233], [4.162, -0.102, 17.266], [1.353, 8.298, 17.267], [7.256, 7.69, 18.253], [7.016, 1.112, 18.247], [4.287, 9.51, 18.232], [1.51, 5.275, 18.249], [4.487, 3.541, 18.243], [1.666, 11.842, 18.226], [7.675, 5.478, 19.131], [7.933, 11.572, 19.256], [5.166, 7.403, 19.266], [2.412, 3.195, 19.276], [4.835, 1.326, 19.1], [2.099, 9.632, 19.115], [6.503, 3.208, 19.546], [6.314, 9.66, 19.336], [3.53, 5.487, 19.426], [0.738, 1.309, 19.301], [3.685, 11.546, 19.493], [0.94, 7.373, 19.511], [5.729, 5.421, 20.454], [5.83, 11.841, 20.273], [3.101, 7.709, 20.32], [0.318, 3.488, 20.31], [2.909, 1.213, 20.446], [0.143, 9.59, 20.431], [8.301, 6.193, 21.37], [8.557, 0.158, 21.32], [5.802, 8.493, 21.336], [3.033, 4.206, 21.386], [5.49, 2.009, 21.353], [2.734, 10.358, 21.368], [7.927, 8.372, 22.325], [7.62, 2.403, 22.207], [4.908, 10.628, 22.192], [2.193, 6.42, 22.096], [5.215, 4.223, 22.379], [2.311, 0.034, 22.344]]}}], "notes_on_the_results": {"notes": ["in cells 1, 2, 3 and 4 the two interfaces together are rich in the semiconductor's anions, as the search could choose among a face's endings and add atoms; a real contact with fewer to draw on could have another barrier", "the search could add or remove atoms at the chemical potentials given, as if from a reservoir, and the interface energy includes what that gained; had the two crystals been their only source, with pure elements left over, the same cells would give 1.37 J/m², or less if those elements reacted in turn"]}, "run_times": ["structure search with the learned potential PET-MAD, 7 runs (137 to 233 atoms): 697 to 1,941 s each on 16 vCPUs (AMD EPYC, Intel Xeon).", "r²SCAN relaxation in our DFT code, 4 runs (212 to 233 atoms): 182 to 323 s each on 60 vCPUs (AMD EPYC).", "r²SCAN single point in our DFT code (214 atoms): 1,085 s on 60 vCPUs (Intel Xeon).", "r²SCAN single point in our DFT code, 3 runs (212 to 233 atoms): 317 to 530 s each on 60 vCPUs (Intel Xeon)."]}